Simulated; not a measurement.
{"formula": "InP", "crystal": "InP", "space_group": "F-43m", "property": "how much a point defect lowers the lattice thermal conductivity", "of": {"defect": "Sb on In's site", "site": "4a (0, 0, 0)", "charge": 2, "unpaired_electrons": 0, "guest's_distance_from_that_site_in_r²SCAN_Å": 0.0, "masses_amu": {"Sb": 121.8, "In": 114.8}, "1e20_per_cm3_as_percent_of_the_atoms": 0.26}, "series": ["Defects on In's site in InP, at a charge of +2, as scatterers of heat", "Sb on In's site in InP, at each charge, as a scatterer of heat", "Sb on In's site in different crystals, at a charge of +2, as a scatterer of heat"], "method": {"programs": "VASP 6.6.1 for the forces, phono3py 4.13 for three-phonon scattering and the Boltzmann equation, FourPhonon 1.3 for four-phonon scattering, and our own scripts for the sum over the three lowest branches, isotope scattering (by Tamura's formula), relaxations, force constants and T-matrix", "steps": ["The defect's spin and starting structure were taken from a separate search of ours in VASP, among several structures. By that search's energies in r²SCAN+rVV10, set against HSE06's band edges, this is its stable charge for Fermi levels from 0 to 0.72 eV above the valence-band top, in a gap of 1.42 eV.", "It was relaxed in r²SCAN in supercells of 64 and 216 sites, and from r²SCAN's structure in HSE06 and in PBEsol in 64, each at that method's own lattice constants, in a uniform background charge. Since one k-point can distort a defect in the small supercell, r²SCAN relaxed it there with 4 symmetric ones, and the force that one alone then leaves was taken out of the other two methods' relaxations. Its distances and stretching constants are given for the large supercell in r²SCAN, and for the small one in the other two.", "In each of those, force constants were calculated for the guest and its first neighbours, and for any far-moved or spin-bearing atoms and their neighbours, by moves of ±0.02 Å, with symmetry used for equivalent atoms. In r²SCAN's small supercell that was done for the nearest 17 atoms, out to about the second neighbours, and every method takes the outer ones' part from there. HSE06 and PBEsol take the change from the small supercell to the large one from r²SCAN. Further out, to about 12 Å, the change in the force constants comes from the defect's strain and the pure crystal's third-order constants.", "Each phonon's rate of scattering is the T-matrix's, which holds to all orders for one defect in an endless crystal (after Mingo and others, 2010). It's averaged over the defect's orientations, multiplied by the concentration, and added to the phonon's other rates. A rate that is given for a frequency is a weighted mean over the phonons within about 12% of it, each scaled to it as the fourth power (or within about 20% and as the square, for the pure crystal's). So near a sharp resonance it can be far from the rate at that very frequency. Mass and bonds interfere, so their separate parts don't add up to the whole. A resonance here is a frequency at which one scattering channel's phase shift rises through an odd multiple of π/2, where that channel scatters as strongly as it can. It may be sharp or very broad, and is counted only if the shift goes on by at least 0.1π before it falls back. The shifts are found with the crystal's spectrum smoothed over about 0.2% of its highest frequency, so a resonance that needs a sharper feature of that spectrum, such as a flat band's edge, isn't counted. In 200 tests on coarser grids of frequencies and wavevectors, 96% gave the same result within 3%. In the others the lowest resonance moved by up to 60%, or was found on only one grid.", "The pure crystal was relaxed in each method, at 0 K and with no thermal expansion. HSE06's was relaxed in r²SCAN with the hybrid's change in the forces and stress added, as found in a supercell of 64 atoms.", "Its harmonic force constants come from moving each atom by ±0.02 Å, in r²SCAN in a supercell of 216 atoms. HSE06's and PBEsol's are those, plus the method's own difference from r²SCAN in 64 atoms. Each supercell has one k-point, away from Γ, and a cutoff of 420 eV. The host's In has its d shell in the PAW core. The dipoles' long-range part has VASP's Born charges in PBEsol, and the electronic permittivity in r²SCAN from our DFT code. It's multiplied by 1.01 in HSE06 and 0.87 in PBEsol, as fitted to their distant force constants.", "Its third- and fourth-order constants were fitted to the forces in small, randomly shaken supercells, in r²SCAN and in PBEsol. HSE06 has no fit of its own. It takes r²SCAN's, with the third order multiplied by 1.04, the ratio of the two methods' cubic forces in one shaken supercell.", "The conductivity is the lattice's alone, with three-phonon, four-phonon and natural isotope scattering, and is a mean over directions unless one is named. Relaxation times were summed over a mesh of 29,791 wavevectors, except in the three lowest branches, which our own script summed over 6,000 distinct ones that crowd towards Γ. There the three- and four-phonon rates are interpolated, with the three-phonon ones near Γ calculated on meshes two and four times as fine. For longer waves than were calculated, both are taken to fall as the square of the frequency. What the full solution of the Boltzmann equation adds to the relaxation times' result was taken from a mesh of 9,261 wavevectors, and the tunnelling between branches was added."], "known_error": "This method missed our pass mark against measurements at 300 K. For 11 impurities that give few free carriers, r²SCAN's added thermal resistivity is typically off by a factor of 1.6, either way, where the mark was 1.5. The worst three are off by 2.5 to 3, and the conductivity itself typically by 22%. Of 21 pairs of their samples that differ clearly, 15 are in the right order. A twelfth impurity gave no result. It's much worse for dopants that give free carriers. For five in Si, 3C-SiC and GaN, the measured added resistivity is typically four times r²SCAN's, and can be far more, probably because the carriers' own scattering is left out. So these values aren't those of a crystal with that many free carriers. The change in the force constants is cut off beyond the nearest atoms, in every method alike. Against r²SCAN's own forces for a frozen sound wave, on ten dopants, that put the bonds' part of the scattering off by about 10% in the middle of the acoustic band, and by a typical factor of 1.5 (2.7 at worst) at the lowest frequencies tested, either way. Against published calculations of 12 defects, r²SCAN's added resistivity is within 40% for nine. For three shallow dopants it's about two to four times smaller than theirs, which we haven't explained."}, "results": {"r²SCAN": {"mean_conductivity_at_300_K_without_free_carriers_W_per_m_K": {"pure": 63.4, "1e17 per cm³": 63.4, "1e18 per cm³": 62.9, "1e19 per cm³": 58.7, "1e20 per cm³": 40.5, "1e21 per cm³": 19.8}, "defects_per_cm3_that_lower_it_by": {"a tenth": 1.4e+19, "half": 2.3e+20}, "with_1e20_defects_per_cm3": {"fall_at_300_K_percent": 36, "added_thermal_resistivity_at_300_K_m_K_per_kW": 8.9, "conductivity_at_300_K_with_part_of_the_scattering_W_per_m_K": {"the change of mass alone": 62.4, "the change of the bonds alone": 40.0}, "other_conductivities_W_per_m_K": {"at 200 K": {"pure": 114, "with_defects": 60.4}, "at 400 K": {"pure": 41.8, "with_defects": 30.1}, "at 600 K": {"pure": 23.1, "with_defects": 19.0}, "with boundaries that limit free paths to 20 nm, at 300 K": {"pure": 5.05, "with_defects": 4.16}, "with boundaries that limit free paths to 100 nm, at 300 K": {"pure": 14.2, "with_defects": 10.2}, "with boundaries that limit free paths to 1000 nm, at 300 K": {"pure": 36.9, "with_defects": 23.8}}, "below_which_half_of_the_heat_is_carried_by_relaxation_times_at_300_K": {"frequency_THz": {"pure": 1.5}, "free_path_nm": {"pure": 620}}, "mean_scattering_rates_of_phonons_at_300_K_per_ns": {"0.5 THz": {"by_the_defects": 0.007, "by_their_mass_alone": 0.00019, "by_their_bonds_alone": 0.0069, "in_the_pure_crystal": 1.2}, "1 THz": {"by_the_defects": 0.13, "by_their_mass_alone": 0.0046, "by_their_bonds_alone": 0.14, "in_the_pure_crystal": 5.0}, "1.5 THz": {"by_the_defects": 3.8, "by_their_mass_alone": 0.06, "by_their_bonds_alone": 3.9, "in_the_pure_crystal": 5.9}, "2 THz": {"by_the_defects": 42, "by_their_mass_alone": 0.44, "by_their_bonds_alone": 43, "in_the_pure_crystal": 20}}}, "lowest_resonance": "none up to 3.2 THz, below which over 90% of the pure crystal's heat is carried", "the_guest's_neighbours": [{"to": "4 P", "distance_Å": 2.53, "stretching_constant_eV_per_Å2": 5.7}], "In's_neighbours_in_the_pure_crystal": [{"to": "4 P", "distance_Å": 2.58, "stretching_constant_eV_per_Å2": 5.6}], "principal_stiffnesses_against_moving_that_atom_alone_eV_per_Å2": {"Sb": [11.5, 11.5, 11.5], "In in the pure crystal": [9.1, 9.1, 9.1]}}, "HSE06": {"mean_conductivity_at_300_K_without_free_carriers_W_per_m_K": {"pure": 70.2, "1e17 per cm³": 70.1, "1e18 per cm³": 69.6, "1e19 per cm³": 64.9, "1e20 per cm³": 44.4, "1e21 per cm³": 21.3}, "defects_per_cm3_that_lower_it_by": {"a tenth": 1.4e+19, "half": 2.2e+20}, "with_1e20_defects_per_cm3": {"fall_at_300_K_percent": 37, "added_thermal_resistivity_at_300_K_m_K_per_kW": 8.3, "conductivity_at_300_K_with_part_of_the_scattering_W_per_m_K": {"the change of mass alone": 69.1, "the change of the bonds alone": 43.8}, "other_conductivities_W_per_m_K": {"at 200 K": {"pure": 124, "with_defects": 65.7}, "at 400 K": {"pure": 46.4, "with_defects": 33.0}, "at 600 K": {"pure": 26.5, "with_defects": 21.4}, "with boundaries that limit free paths to 20 nm, at 300 K": {"pure": 5.17, "with_defects": 4.22}, "with boundaries that limit free paths to 100 nm, at 300 K": {"pure": 14.8, "with_defects": 10.5}, "with boundaries that limit free paths to 1000 nm, at 300 K": {"pure": 39.8, "with_defects": 25.4}}, "below_which_half_of_the_heat_is_carried_by_relaxation_times_at_300_K": {"frequency_THz": {"pure": 1.6}, "free_path_nm": {"pure": 690}}, "mean_scattering_rates_of_phonons_at_300_K_per_ns": {"0.5 THz": {"by_the_defects": 0.0061, "by_their_mass_alone": 0.00017, "by_their_bonds_alone": 0.006, "in_the_pure_crystal": 1.1}, "1 THz": {"by_the_defects": 0.11, "by_their_mass_alone": 0.0039, "by_their_bonds_alone": 0.12, "in_the_pure_crystal": 4.9}, "1.5 THz": {"by_the_defects": 2.4, "by_their_mass_alone": 0.044, "by_their_bonds_alone": 2.5, "in_the_pure_crystal": 4.6}, "2 THz": {"by_the_defects": 37, "by_their_mass_alone": 0.38, "by_their_bonds_alone": 38, "in_the_pure_crystal": 17}}}, "lowest_resonance": "none up to 3.5 THz, below which over 90% of the pure crystal's heat is carried", "the_guest's_neighbours": [{"to": "4 P", "distance_Å": 2.52, "stretching_constant_eV_per_Å2": 6.3}], "In's_neighbours_in_the_pure_crystal": [{"to": "4 P", "distance_Å": 2.56, "stretching_constant_eV_per_Å2": 5.8}], "principal_stiffnesses_against_moving_that_atom_alone_eV_per_Å2": {"Sb": [12.5, 12.5, 12.5], "In in the pure crystal": [9.4, 9.4, 9.4]}}, "PBEsol": {"mean_conductivity_at_300_K_without_free_carriers_W_per_m_K": {"pure": 52.4, "1e17 per cm³": 52.4, "1e18 per cm³": 52.0, "1e19 per cm³": 48.7, "1e20 per cm³": 34.5, "1e21 per cm³": 18.1}, "defects_per_cm3_that_lower_it_by": {"a tenth": 1.5e+19, "half": 2.8e+20}, "with_1e20_defects_per_cm3": {"fall_at_300_K_percent": 34, "added_thermal_resistivity_at_300_K_m_K_per_kW": 10, "conductivity_at_300_K_with_part_of_the_scattering_W_per_m_K": {"the change of mass alone": 51.6, "the change of the bonds alone": 34.1}, "other_conductivities_W_per_m_K": {"at 200 K": {"pure": 97.6, "with_defects": 53.0}, "at 400 K": {"pure": 34.2, "with_defects": 25.3}, "at 600 K": {"pure": 18.5, "with_defects": 15.5}, "with boundaries that limit free paths to 20 nm, at 300 K": {"pure": 4.65, "with_defects": 3.81}, "with boundaries that limit free paths to 100 nm, at 300 K": {"pure": 12.4, "with_defects": 8.94}, "with boundaries that limit free paths to 1000 nm, at 300 K": {"pure": 30.6, "with_defects": 20.2}}, "below_which_half_of_the_heat_is_carried_by_relaxation_times_at_300_K": {"frequency_THz": {"pure": 1.4}, "free_path_nm": {"pure": 630}}, "mean_scattering_rates_of_phonons_at_300_K_per_ns": {"0.5 THz": {"by_the_defects": 0.0075, "by_their_mass_alone": 0.00023, "by_their_bonds_alone": 0.0075, "in_the_pure_crystal": 1.5}, "1 THz": {"by_the_defects": 0.16, "by_their_mass_alone": 0.0059, "by_their_bonds_alone": 0.17, "in_the_pure_crystal": 4.5}, "1.5 THz": {"by_the_defects": 8.3, "by_their_mass_alone": 0.098, "by_their_bonds_alone": 8.4, "in_the_pure_crystal": 9.6}, "2 THz": {"by_the_defects": 47, "by_their_mass_alone": 0.43, "by_their_bonds_alone": 49, "in_the_pure_crystal": 27}}}, "lowest_resonance": "none up to 2.9 THz, below which over 90% of the pure crystal's heat is carried", "the_guest's_neighbours": [{"to": "4 P", "distance_Å": 2.54, "stretching_constant_eV_per_Å2": 5.6}], "In's_neighbours_in_the_pure_crystal": [{"to": "4 P", "distance_Å": 2.57, "stretching_constant_eV_per_Å2": 5.6}], "principal_stiffnesses_against_moving_that_atom_alone_eV_per_Å2": {"Sb": [11.1, 11.1, 11.1], "In in the pure crystal": [8.9, 8.9, 8.9]}}}, "agreement": "At 300 K, 1e20 of these defects per cm³ lower the mean conductivity by 36% in r²SCAN, 37% in HSE06 and 34% in PBEsol. So the methods roughly agree on the added resistivity, whose largest value is 1.21 times the smallest. Beside that of the In that it replaces, the guest's mean stiffness is 26% higher in r²SCAN, 34% higher in HSE06 and 25% higher in PBEsol. In every method the change of the bonds alone scatters more than that of mass. None of them has a resonance in the range that was searched.", "structure": {"host": {"cell_in_Å": {"r²SCAN": {"a": 5.947}, "HSE06": {"a": 5.922}, "PBEsol": {"a": 5.932}}, "sites_in_r²SCAN": [["In", "4a", 0.0, 0.0, 0.0], ["P", "4c", 0.25, 0.25, 0.25]], "starting_structure": "a measured one from the Crystallography Open Database"}, "the_guest's_place_in_r²SCAN_as_fractions_of_the_cell": [0.0, 0.0, 0.0], "nearby_atoms_in_r²SCAN_in_Å_from_the_guest_with_x_along_a_and_y_in_the_plane_of_a_and_b": [["Sb", 0.0, 0.0, 0.0], ["P", 1.47, 1.47, 1.46], ["P", -1.46, -1.46, 1.46], ["P", -1.46, 1.47, -1.47], ["P", 1.47, -1.46, -1.47], ["In", -3.0, -3.0, -0.06], ["In", -3.0, -0.06, -3.0], ["In", 3.0, -0.06, 3.0], ["In", 0.06, -3.0, 3.0], ["In", 3.0, -3.0, 0.06], ["In", -0.06, -3.0, -3.0], ["In", -3.0, 3.0, 0.06], ["In", -3.0, 0.06, 3.0], ["In", -0.06, 3.0, 3.0], ["In", 3.0, 3.0, -0.06], ["In", 0.06, 3.0, -3.0], ["In", 3.0, 0.06, -3.0]]}, "notes": {"on all the methods": ["These values are for this defect alone, spread at random, with no clusters or precipitates. The higher concentrations may be far more than the crystal can dissolve.", "A charged defect comes with free carriers or with other defects that balance its charge, and their own scattering is left out, as is any heat that carriers conduct. For a shallow dopant, the free carriers can scatter more than the dopant does.", "The charge's pull on the ions is included only within the supercell. In 16 tests in r²SCAN, carrying it on to 11 Å by Coulomb's law typically raised the added resistivity by about 10% (from −4 to +21%), so it's probably a little low here, unless other charges screen that pull. The rates at the lowest frequencies typically rose by half, and at most nearly threefold, while some others fell. In 56 more tests it moved the lowest resonance by over 10% in about a tenth, and at most by a factor of two.", "Spin–orbit coupling is left out.", "In r²SCAN, the added resistivity at 1e20 per cm³ changes by 1.3% without the finest mesh of wavevectors, by relaxation times, and by 4.2% if the second neighbours' own force constants come from the strain alone.", "The pure crystal's own force constants and scattering rates were calculated once beforehand, in 161 core-hours, which the runs below leave out.", "VASP prints its BRMIX warning once in a charged cell's first, rough run, since that starts from neutral atoms' density. That one is harmless."]}, "run_times": ["r²SCAN relaxation in VASP, 2 runs (64 to 216 atoms): 251 to 902 s each on 32 vCPUs (AMD EPYC).", "r²SCAN relaxation in VASP (64 atoms): 58 s on 16 vCPUs (AMD EPYC).", "r²SCAN force constants in VASP (64 atoms): 550 s on 16 vCPUs (Intel Xeon).", "the change in the force constants, and the supercell's stability, 4 runs: 2 to 3 s each on 4 vCPUs (AMD EPYC, Intel Xeon).", "r²SCAN force constants in VASP, 2 runs (216 atoms): 1,029 to 1,445 s each on 32 vCPUs (AMD EPYC).", "the T-matrix, and the Boltzmann equation in phono3py, 3 runs: 276 to 385 s each on 16 vCPUs (AMD EPYC, Intel Xeon).", "the scattering's phase shifts, for any resonances, 3 runs: 74 to 84 s each on 16 vCPUs (Intel Xeon).", "HSE06 relaxation in VASP (64 atoms): 472 s on 16 vCPUs (AMD EPYC).", "HSE06 force constants in VASP (64 atoms): 1,269 s on 16 vCPUs (AMD EPYC).", "PBEsol relaxation in VASP, 2 runs (64 atoms): 217 to 311 s each on 16 vCPUs (AMD EPYC, Intel Xeon).", "PBEsol force constants in VASP (64 atoms): 204 s on 16 vCPUs (AMD EPYC)."]}